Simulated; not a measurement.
{"formula": "Sr2HgBiP", "space_group": "P2_1/m", "property": "electric field gradients and quadrupole couplings", "method": {"name": "r²SCAN+rVV10", "program": "dft", "known_error": "These runs use's own PAW data, which differ from the ground state's."}, "notes": ["Spin–orbit coupling is left out, which can move the gradients at and beside Hg and Bi. In our tests it moved some heavy elements' by next to nothing, and Bi's in Bi₂Se₃ by over half.", "We haven't compared a gradient at Hg with measurement, so the known error doesn't cover it."], "caution": "Some of these results are doubtful; see the notes after them.", "structure": {"cell": {"a": 7.881, "b": 4.576, "c": 9.318, "beta": 106.24}, "sites": [["Sr", "2e", 0.1892, 0.25, 0.3948], ["Sr", "2e", 0.2196, 0.25, 0.9758], ["Hg", "2e", 0.5156, 0.25, 0.7376], ["Bi", "2e", 0.7154, 0.25, 0.3005], ["P", "2e", 0.8398, 0.25, 0.8223]], "relaxed_in": "r²SCAN+rVV10", "starting_structure": "a calculated one from the Alexandria database"}, "values": {"sites": {"Sr1": {"Vzz_1e21_V_per_m2": 7.84, "asymmetry": 0.19, "isotope": "87Sr", "quadrupole_coupling_size_MHz": 57.8, "highest_NQR_line_MHz": 9.61}, "Sr2": {"Vzz_1e21_V_per_m2": 3.56, "asymmetry": 0.38, "isotope": "87Sr", "quadrupole_coupling_size_MHz": 26.2, "highest_NQR_line_MHz": 4.32}, "Hg": {"Vzz_1e21_V_per_m2": 52.6, "asymmetry": 0.58, "isotope": "201Hg", "quadrupole_coupling_size_MHz": 492, "highest_NQR_line_MHz": 259}, "Bi": {"Vzz_1e21_V_per_m2": -39.0, "asymmetry": 0.37, "Vzz_axis": "at 89° to its shortest bond (to Hg)", "isotope": "209Bi", "quadrupole_coupling_size_MHz": 398, "highest_NQR_line_MHz": 65.6}, "P": {"Vzz_1e21_V_per_m2": 7.54, "asymmetry": 0.29}}}, "ground_state": {"method": "r²SCAN+rVV10", "program": "dft", "energy_above_hull_meV_per_atom": 16, "magnetic_order": "none"}, "notes_on_the_results": {"notes": ["The gradients are for atoms at rest. Vzz is the tensor's principal value of largest size. A coupling is the size of eQVzz/h, for the isotope's tabulated quadrupole moment Q (Stone, IAEA, INDC(NDS)-0833, 2021, and for Bi arXiv:2503.19488). A site's number counts its element's sites in the structure's order.", "By Löwdin's projections in the DFT code, Bi's p orbital along the axis of Vzz holds 1.45 electrons, and the two across it 1.30 each on average. These counts move charge from anions to cations, so they compare only between sites with like neighbours, and to about 0.03 electron. In our tests an imbalance of under 0.2 electron followed the gradient poorly.", "At Sr1, Sr2, Hg and P, a coarser mesh of k-points may change the gradient by up to a quarter, or by 0.04 × 10²¹ V/m² where it is small.", "The remaining notes are on the crystal's structure and ground state.", "The ground state's bands, in r²SCAN+rVV10, touch or overlap only slightly, and that functional can close a real gap."]}, "run_times": {"this_property": ["r²SCAN+rVV10 single point with electric field gradients (10 atoms, 1,232 k-points): 76 s on 16 vCPUs (Intel Xeon).", "r²SCAN+rVV10 single point with electric field gradients on a coarser k-mesh as a check (10 atoms, 576 k-points): 1.8 min on 4 vCPUs (Intel Xeon).", "r²SCAN+rVV10 single point (10 atoms, 280 k-points): 26 s on 16 vCPUs (Intel Xeon).", "Together these used 34 vCPU-minutes."]}}